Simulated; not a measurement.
{"formula": "Ca2ZnP2", "space_group": "Cmc2_1", "property": "Seebeck coefficient against doping and temperature", "of": {"carriers": "holes"}, "method": {"name": "Boltzmann equation at a constant relaxation time, on HSE06's bands with spin–orbit coupling, as our own script fitted them to its levels and r²SCAN's", "program": "The DFT code and BoltzTraP2 26.3.1", "known_error": "In our only tests with gaps over 1 eV in r²SCAN, on three oxides and TiCoSb, whose gaps reach 2.2 eV, it fell short of all 14 measured coefficients, typically by a third."}, "notes": ["BoltzTraP2 interpolated the bands from 192 k-points that symmetry leaves distinct, and misses further points near the edges by about 1 meV.", "Each mass is that of one parabolic band with as many holes and the same conductivity or Seebeck coefficient.", "The values without an axis are for grains of all orientations side by side.", "While one sign of carrier conducts, the coefficient depends on how the relaxation time changes with energy, and not on its length. The second set of values has scattering in proportion to the density of states, which in doped crystals missed measurements by more, nearly always falling short, and sometimes had the wrong sign.", "The highest power factor is sought among the dopings of 10¹⁷ to 10²¹ per cm³ that give the coefficient the carriers' own sign, and leave the Fermi level within 0.5 eV of the gap.", "Doping only moves the Fermi level in the static crystal's bands, which is crude at 10²¹ per cm³. Phonon drag and polarons are left out, and whether the crystal can be so doped or so heated isn't calculated.", "The remaining notes are on the crystal's structure and ground state.", "The gap in r²SCAN is typically 20 to 30% too narrow, by our tests."], "caution": "Some of these results are doubtful; see the notes after them.", "values": {"net_doping_per_cm3": [1e+18, 1e+19, 1e+20, 1e+21], "seebeck_coefficient_microvolt_per_K": {"300 K": [468, 278, 128, 45], "600 K": [592, 396, 214, 85], "900 K": [662, 465, 274, 117]}, "seebeck_coefficient_with_scattering_by_density_of_states_microvolt_per_K": {"300 K": [384, 195, 65, 11], "600 K": [498, 303, 131, 32], "900 K": [568, 371, 185, 55]}, "seebeck_coefficient_by_axis_microvolt_per_K": {"a": {"300 K": [452, 262, 120, 45], "600 K": [582, 387, 209, 86], "900 K": [658, 461, 272, 120]}, "b": {"300 K": [493, 302, 132, 31], "600 K": [592, 394, 204, 65], "900 K": [648, 450, 256, 99]}, "c": {"300 K": [478, 287, 139, 61], "600 K": [621, 425, 245, 102], "900 K": [694, 497, 305, 130]}}, "conductivity_over_relaxation_time_1e18_per_ohm_m_s": {"300 K": [0.046, 0.45, 4.2, 32], "600 K": [0.041, 0.4, 3.9, 31], "900 K": [0.036, 0.36, 3.5, 29]}, "conductivity_over_relaxation_time_by_axis_1e18_per_ohm_m_s": {"a": {"300 K": [0.077, 0.74, 6.1, 45], "600 K": [0.061, 0.6, 5.6, 43], "900 K": [0.052, 0.52, 5.0, 41]}, "b": {"300 K": [0.04, 0.41, 4.5, 27], "600 K": [0.04, 0.4, 3.9, 25], "900 K": [0.034, 0.34, 3.3, 23]}, "c": {"300 K": [0.021, 0.21, 2.1, 25], "600 K": [0.022, 0.22, 2.2, 25], "900 K": [0.023, 0.23, 2.3, 23]}}, "undoped_seebeck_coefficient_microvolt_per_K": {"900 K": -315}, "undoped_seebeck_coefficient_with_scattering_by_density_of_states_microvolt_per_K": {"900 K": -699}, "undoped_seebeck_coefficient_by_axis_microvolt_per_K": {"a": {"900 K": -536}, "b": {"900 K": 328}, "c": {"900 K": -108}}, "undoped_conductivity_over_relaxation_time_1e18_per_ohm_m_s": {"900 K": 0.00016}, "undoped_conductivity_over_relaxation_time_by_axis_1e18_per_ohm_m_s": {"a": {"900 K": 0.00031}, "b": {"900 K": 8.3e-05}, "c": {"900 K": 7.9e-05}}, "undoped_carriers_of_each_sign_per_cm3": {"900 K": 1500000000000000.0}, "fermi_level_below_the_valence_band_top_eV": {"300 K": [-0.07, -0.01, 0.08, 0.29], "600 K": [-0.21, -0.09, 0.05, 0.27], "900 K": [-0.38, -0.2, -0.01, 0.25]}, "conductivity_mass_in_electron_masses": {"300 K": [0.61, 0.62, 0.67, 0.87], "600 K": [0.69, 0.7, 0.73, 0.91], "900 K": [0.78, 0.78, 0.8, 0.96]}, "seebeck_mass_in_electron_masses": {"300 K": [0.82, 0.85, 1.1, 1.5], "600 K": [1.1, 1.1, 1.2, 1.5], "900 K": [1.2, 1.2, 1.3, 1.5]}, "highest_power_factor_over_relaxation_time_1e10_W_per_m_K2_s": {"300 K": 7.1, "600 K": 23, "900 K": 41}, "doping_at_that_power_factor_per_cm3": {"300 K": 2e+20, "600 K": 6e+20, "900 K": 7e+20}, "seebeck_coefficient_at_that_power_factor_microvolt_per_K": {"300 K": 101, "600 K": 111, "900 K": 137}, "gap_of_these_bands_eV": 1.7}, "structure": {"cell": {"a": 4.064, "b": 15.467, "c": 6.993}, "sites": [["Ca", "4a", 0, 0.0326, 0], ["Ca", "4a", 0, 0.2041, 0.333], ["Zn", "4a", 0, 0.4054, 0.1513], ["P", "4a", 0, 0.1695, 0.7367], ["P", "4a", 0, 0.4379, 0.7944]], "relaxed_in": "r²SCAN", "starting_structure": "a calculated one, made by putting other elements into a structure from the Materials Project or the Crystallography Open Database and relaxing it with the learned potential PET-OMat"}, "ground_state": {"method": "r²SCAN", "program": "dft", "energy_above_hull_meV_per_atom": 0, "magnetic_order": "none"}, "notes_on_the_results": {"notes": ["The bands are r²SCAN's, corrected by a fit to HSE06's own levels at 42 k-points. Near the edges the fit misses a point that is left out of it by about 8 meV, on average.", "The bands have a gap of 1.70 eV, against a gap of 1.30 eV in r²SCAN with spin–orbit coupling.", "Within 0.3 eV of their top, the valence bands have maxima at Γ (one valley), at Γ (one valley, 0.06 eV lower) and at Γ (one valley, 0.17 eV lower).", "The undoped values hang on the gap, and the coefficient above all on the assumption that electrons and holes have the same relaxation time. At 900 K they hold only for a perfect crystal, since a real one's defects can outnumber so few carriers. At 900 K the coefficient can be tens of μV/K off, since the sums count no state over 18 kT from the Fermi level. At 300 and 600 K the gap is too wide for the sums to give them."]}, "run_times": {"this_property": ["r²SCAN+SOC single point with band energies, 7 runs (10 atoms, 48 k-points): from 8 s (bands at 5 k-points) to 49 s (bands at 99 k-points) on 16 vCPUs (Intel Xeon), summing to 2.3 min.", "Gaussian-process model of a hybrid's correction to the bands, 3 runs: 1 to 2 s each on 4 vCPUs (Intel Xeon), summing to 5 s.", "HSE06+SOC single point with band energies, 2 runs (10 atoms, 36 k-points, light settings): 2.0 min (bands at 12 k-points) and 4.2 min (bands at 18 k-points) on 16 vCPUs (Intel Xeon).", "BoltzTraP2, band interpolation and Boltzmann transport (10 atoms, 18 bands, 192 irreducible k-points): 11 s on 4 vCPUs (AMD EPYC).", "BoltzTraP2, band interpolation and search for valleys (10 atoms, 18 bands, 192 irreducible k-points): 12 s on 4 vCPUs (Intel Xeon).", "Together these used 2.3 vCPU-hours."]}}